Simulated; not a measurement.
{"formula": "Hf3MnCo8", "space_group": "R3m", "property": "orbital make-up of the electronic states", "method": {"name": "r²SCAN, with Löwdin's projections of the states", "program": "our DFT code", "known_error": "In our tests on 61 crystals, our DFT code and VASP agreed within 0.05 eV on a centre and 1 point on a share nine times in ten, but another choice of orbitals often changes a share by 10 to 60% of itself, and typically moves a centre by 0.1 eV, or by 0.3 for an early metal's d and 0.7 for a metal's p."}, "notes": ["Our DFT code projects the states on free atoms' orbitals, made orthogonal by Löwdin's method, and our own script averages over energy, so counts and shares are approximate.", "A shell's centre is the mean energy of the middle 80% of its filled states, over all its element's atoms, and its marks are the means around their 10% and 90% points. Its count includes its share of the bonds, so a formally empty shell has one too.", "Energies are from the Fermi level, and states are counted down to −12 eV, or −17 for Hf 5d. A shell may have gaps between its marks, so its centre is a mean and needn't be a level. Weight in a distant band can pull a mark far out, and the centre too.", "Densities of states are of both spins, and are converged to about 5%, except beside narrow peaks and in dips. Those at the Fermi level are averaged over about 0.1 eV, so beside a steep edge they take in its tail.", "The rest of the states lies in shells that aren't named, such as most elements' outer s, or in no orbital, as between the atoms. Most metals' empty p shells aren't projected on, so their neighbours' counts and shares take in part of that weight.", "These states are calculated without spin–orbit coupling, which would split Hf 5d.", "The remaining notes are on the crystal's structure and ground state.", "r²SCAN puts the magnetic metals Cr, Fe and Co too low in energy beside many of their compounds, so one that has been made can seem unstable, most of all where that element is among its competing phases.", "r²SCAN can give a metal moments that are too large, or that the real one lacks, and can choose the wrong order."], "structure": {"cell": {"a": 4.821, "c": 23.677}, "sites": [["Hf", "3a", 0, 0, 0], ["Hf", "3a", 0, 0, 0.1276], ["Hf", "3a", 0, 0, 0.5095], ["Mn", "3a", 0, 0, 0.6308], ["Co", "3a", 0, 0, 0.3162], ["Co", "3a", 0, 0, 0.8162], ["Co", "9b", 0.1669, 0.8331, 0.3995], ["Co", "9b", 0.1667, 0.8333, 0.9001]], "relaxed_in": "r²SCAN", "starting_structure": "a calculated one from the Alexandria database"}, "values": {"filled_shells": {"Hf 5d": {"electrons_per_atom": 3.2, "centre_eV": -2.8, "lower_mark_eV": -5.1, "upper_mark_eV": -0.7}, "Mn 3d": {"electrons_per_atom": 5.6, "centre_eV": -2.82, "lower_mark_eV": -4.4, "upper_mark_eV": -1.3}, "Co 3d": {"electrons_per_atom": 7.8, "centre_eV": -2.55, "lower_mark_eV": -4.3, "upper_mark_eV": -0.8}}, "states_at_the_fermi_level_per_eV_per_atom": 0.87, "mean_states_per_eV_per_atom_in_ranges_from_the_fermi_level": {"−1.5 to 0 eV": 0.89, "−0.3 to 0 eV": 1.07, "0 to 0.3 eV": 0.58, "0 to 1.5 eV": 0.99}, "shares_at_the_fermi_level_percent": {"Co 3d": 70, "Hf 5d": 15, "Mn 3d": 3, "the rest": 12}, "states_at_the_fermi_level_per_eV_per_atom_of_its_element": {"Hf 5d": 0.53, "Mn 3d": 0.3, "Co 3d": 0.9}}, "ground_state": {"method": "r²SCAN", "program": "our DFT code", "energy_above_hull_meV_per_atom": 12, "magnetic_order": "ferromagnetic"}, "notes_on_the_results": {"notes": ["Within 1.5 eV of the Fermi level the density of states, per eV and atom and averaged over about 0.1 eV, is highest (1.58) at +0.85 eV. Within 1.5 eV of the Fermi level it is lowest (0.41) at +0.30 eV."]}, "run_times": {"this_property": ["Our DFT code, r²SCAN single point with density of states (12 atoms, 9×9×9 k-mesh, 16×16×16 k-mesh for the density of states, spin-polarised): 4.9 min on 16 vCPUs (AMD EPYC)."]}}